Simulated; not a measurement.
{"formula": "Ca2Nb2O7", "space_group": "Fd-3m", "property": "large polarons", "method": {"name": "r²SCAN, by Fröhlich's model and Feynman's solution of it, from the band masses, the Born charges and the vibrations at Γ", "program": "dft", "known_error": "In our tests on six simple semiconductors and halides, the electrons' coupling lay within 20% of the value that follows from measurements in five (listed by Devreese, arXiv:cond-mat/0004497) and was half of it in CuCl (whose measured phonon we took from memory), and holes, edges of d or f bands and compounds of Pb, Bi or Po weren't tested."}, "notes": ["Masses are in electron masses, at the polar phonons' energy from each band edge, and α is the Fröhlich coupling. The model leaves out short-range forces, which can trap a carrier whatever its α.", "The remaining notes are on the crystal's structure and ground state.", "A real form can lie above another if it is made at high pressure or temperature. DFT can also misrank two forms, as r²SCAN puts rutile above anatase, and hcp Co above bcc.", "The gap in r²SCAN is typically 20 to 30% too narrow, by our tests."], "caution": "Some of these results are doubtful; see the notes after them.", "values": {"electron_frohlich_coupling": null, "electron_polaron_binding_meV": null, "electron_polaron_mass_m_e": null, "hole_frohlich_coupling": null, "hole_polaron_binding_meV": null, "hole_polaron_mass_m_e": null, "mean_longitudinal_polar_phonon_meV": null}, "structure": {"origin_choice": 2, "cell": {"a": 10.435}, "sites": [["Ca", "16c", 0, 0, 0], ["Nb", "16d", 0.5, 0.5, 0.5], ["O", "8a", 0.125, 0.125, 0.125], ["O", "48f", 0.4325, 0.125, 0.125]], "relaxed_in": "r²SCAN", "starting_structure": "a calculated one from the Materials Project"}, "ground_state": {"method": "r²SCAN", "program": "dft", "energy_above_hull_meV_per_atom": 39, "magnetic_order": "none"}, "notes_on_the_results": {"notes": ["A vibration at Γ is imaginary, at 76i cm⁻¹, so the crystal would distort. That vibration's kinetic energy is 58% Nb and 37% O.", "ε∞ is 5.10. What follows is for the undistorted crystal, and leaves out any vibration that stays imaginary with the long wave's own field. By the others, 1/ε∞ − 1/ε₀, as a mean over directions, is 0.202, which is over 1/ε∞, as it can be only in an unstable crystal. The longitudinal polar modes that screen most lie between 33 and 97 meV. Of all this, only ε∞ counts as a value.", "Electrons, at Γ: the conductivity mass is 0.74, and α uses ⟨√m⟩² = 0.74, over 2 bands. Summed over the polar modes, α is 2.37, and with a mean phonon of 77 meV the length √(ħ/2mω) is 8.2 Å. The polaron is bound by 189 meV, and its mass is 1.2. The bands' mixing, which is left out, would make the polaron heavier. None of these numbers for the electrons counts as a value, since the crystal would distort.", "Holes, at Γ: the conductivity mass is 2.5, and α uses ⟨√m⟩² = 2.2, over 3 bands. Summed over the polar modes, α is 4.13, and with a mean phonon of 77 meV the length √(ħ/2mω) is 4.7 Å. The polaron is bound by 338 meV, and its mass is 6.8. The bands' mixing, which is left out, would make the polaron heavier. By direction and band, the masses run from about 0.99 to 3.4 or more, so one mass stands for them only roughly. So heavy a carrier, with so short a length, may really be a small polaron, which this model doesn't describe. None of these numbers for the holes counts as a value, since the crystal would distort.", "The remaining notes are on the crystal's structure and ground state.", "The crystal lies 39 meV per atom above another structure of this formula, in space group Pna2_1."]}, "run_times": {"this_property": ["r²SCAN DFPT Γ-point phonons, permittivity and Born charges with their ground state (22 atoms, 4×4×4 k-mesh, 4×4×4 k-mesh for the field's response in a reduced basis): 6.3 min on 16 vCPUs (Intel Xeon).", "r²SCAN single point with band energies (22 atoms, 3×3×3 k-mesh, bands at 49 k-points): 6 s on 16 vCPUs (AMD EPYC).", "Together these used 1.7 vCPU-hours."]}}